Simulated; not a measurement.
{"material": "Pd(111) on Ni₂Si(210) (Co₂Si structure)", "family": "metal films on ceramics with which they would react", "design": {"metal": "Pd(111)", "substrate": "Ni2Si(210)"}, "interface": "Pd(111) on Ni₂Si(210) (Co₂Si structure)", "metal_structure": "fcc", "model": "A clean film on a clean face, at 0 K. It is strained to a common cell with at least six of its atoms to a layer, and never to a smaller one or a multiple of that, even where the two lattices match, so it usually meets the face at many different sites. The work of adhesion is the work to part them, or twice the metal's surface energy if that is less. The contact angle follows from it by the Young–Dupré equation.", "method": "r²SCAN+rVV10 with PAW at 450 eV, in the DFT code. The learned potential PET-MAD searched for the face's reconstruction and the film's placing, and DFT relaxed the lowest that it found, with the ceramic's lower half held and the film's outer layers rigid. There is no dipole correction. Each material's crystal and surface energy, and an insulator's band edges, were calculated once beforehand, and aren't among this design's timed runs.", "check_against_measurements": {"summary": "This method failed its check. On 45 pairs that would react, changes in the work of adhesion were 1.3 J/m² from those of liquid drops, mostly read at second hand, where 0.45 was allowed and predicting none gives 0.94. Under half of the large changes had the right sign. The drops' works were divided by 0.78, for temperature. A real drop lies on the products of its reaction, while this film lies on the unreacted crystal. The angle was not scored, and the height and any barrier are unchecked.", "properties": {}}, "work_of_adhesion_J_per_m2": 3.78, "work_to_part_J_per_m2": 3.97, "work_to_part_before_sides_relax_J_per_m2": 4.21, "work_to_part_by_PET_MAD_J_per_m2": 3.41, "given_back_as_sides_relax_J_per_m2": {"film": 0.11, "ceramic": 0.12}, "contact_angle_degrees": 0, "metal_surface_energy_J_per_m2": 1.89, "ceramic_surface_energy_mean_of_both_faces_J_per_m2": 2.19, "first_layer_above_highest_ceramic_atom_angstrom": 1.64, "first_layer_to_nearest_ceramic_atom": {"Pd–Si": {"least_angstrom": 2.23, "mean_angstrom": 2.52, "film_atoms": 19, "film_atoms_near_the_least": 11, "near_means_within_angstrom": 0.35}, "Pd–Ni": {"least_angstrom": 2.4, "mean_angstrom": 2.59, "film_atoms": 19, "film_atoms_near_the_least": 17, "near_means_within_angstrom": 0.35}}, "in_the_top_angstrom_of_a_cell_of_the_bare_face": "4 Si and 8 Ni", "area_angstrom2": 124.1, "film_principal_strains": [0.0575, -0.0581], "angle_as_laid_between_film_shortest_in_plane_bond_and_face_shortest_repeat_degrees": 19.9, "k_mesh": [4, 2, 1], "crystals": ["Ni₂Si is indexed in Pnma, with a = 4.908 Å, b = 3.693 Å, c = 6.997 Å, as DFT relaxed it. It started from the Crystallography Open Database's entry 2310985, which PET-MAD relaxed first."], "structure_relaxed_by_PET_MAD": {"cell_angstrom": [[0.0, 6.997, 0.0], [-17.737, 0.0, 0.0], [0.0, 0.0, 28.608]], "elements": ["Si", "Si", "Si", "Si", "Ni", "Ni", "Ni", "Ni", "Ni", "Ni", "Ni", "Ni", "Ni", "Ni", "Ni", "Ni", "Ni", "Ni", "Ni", "Ni", "Si", "Si", "Si", "Si", "Si", "Si", "Si", "Si", "Ni", "Ni", "Ni", "Ni", "Ni", "Ni", "Ni", "Ni", "Ni", "Ni", "Ni", "Ni", "Ni", "Ni", "Ni", "Ni", "Si", "Si", "Si", "Si", "Si", "Si", "Si", "Si", "Ni", "Ni", "Ni", "Ni", "Ni", "Ni", "Ni", "Ni", "Ni", "Ni", "Ni", "Ni", "Ni", "Ni", "Ni", "Ni", "Si", "Si", "Si", "Si", "Si", "Si", "Si", "Si", "Ni", "Ni", "Ni", "Ni", "Ni", "Ni", "Ni", "Ni", "Ni", "Ni", "Ni", "Ni", "Ni", "Ni", "Ni", "Ni", "Si", "Si", "Si", "Si", "Si", "Si", "Si", "Si", "Ni", "Ni", "Ni", "Ni", "Ni", "Ni", "Ni", "Ni", "Ni", "Ni", "Ni", "Ni", "Ni", "Ni", "Ni", "Ni", "Si", "Si", "Si", "Si", "Pd", "Pd", "Pd", "Pd", "Pd", "Pd", "Pd", "Pd", "Pd", "Pd", "Pd", "Pd", "Pd", "Pd", "Pd", "Pd", "Pd", "Pd", "Pd", "Pd", "Pd", "Pd", "Pd", "Pd", "Pd", "Pd", "Pd", "Pd", "Pd", "Pd", "Pd", "Pd", "Pd", "Pd", "Pd", "Pd", "Pd", "Pd", "Pd", "Pd", "Pd", "Pd", "Pd", "Pd", "Pd", "Pd", "Pd", "Pd", "Pd", "Pd", "Pd", "Pd", "Pd", "Pd", "Pd", "Pd", "Pd", "Pd", "Pd", "Pd", "Pd", "Pd", "Pd", "Pd", "Pd", "Pd", "Pd", "Pd", "Pd", "Pd", "Pd", "Pd", "Pd", "Pd", "Pd", "Pd"], "positions_angstrom": [[-1.596, 4.337, 5.5], [-10.465, 4.337, 5.5], [-6.028, 6.163, 5.505], [-14.896, 6.163, 5.505], [-3.772, 5.594, 5.677], [-12.64, 5.594, 5.677], [-8.207, 4.902, 5.678], [-17.076, 4.902, 5.678], [-5.788, 3.937, 5.796], [-14.657, 3.937, 5.796], [-1.353, 6.564, 5.795], [-10.222, 6.564, 5.795], [-3.391, 3.1, 6.119], [-12.26, 3.1, 6.119], [-7.825, 0.4, 6.119], [-16.694, 0.4, 6.119], [-5.504, 1.392, 6.186], [-14.372, 1.392, 6.186], [-1.068, 2.112, 6.185], [-9.936, 2.112, 6.185], [-3.207, 0.841, 6.126], [-12.076, 0.841, 6.126], [-7.64, 2.659, 6.125], [-16.509, 2.659, 6.125], [-4.586, 4.32, 7.607], [-13.454, 4.32, 7.607], [-0.152, 6.175, 7.606], [-9.021, 6.175, 7.606], [-2.364, 4.958, 7.647], [-11.232, 4.958, 7.647], [-6.799, 5.538, 7.648], [-15.668, 5.538, 7.648], [-0.03, 3.887, 7.784], [-8.898, 3.887, 7.784], [-4.464, 6.609, 7.783], [-13.333, 6.609, 7.783], [-6.468, 3.054, 8.124], [-15.336, 3.054, 8.124], [-2.033, 0.445, 8.124], [-10.902, 0.445, 8.124], [-8.604, 1.446, 8.273], [-17.473, 1.446, 8.273], [-4.169, 2.053, 8.274], [-13.038, 2.053, 8.274], [-6.369, 0.784, 8.234], [-15.237, 0.784, 8.234], [-1.935, 2.716, 8.233], [-10.803, 2.716, 8.233], [-7.666, 4.295, 9.642], [-16.535, 4.295, 9.642], [-3.232, 6.2, 9.642], [-12.101, 6.2, 9.642], [-5.446, 4.945, 9.647], [-14.315, 4.945, 9.647], [-1.012, 5.55, 9.647], [-9.88, 5.55, 9.647], [-3.131, 3.918, 9.795], [-12.0, 3.918, 9.795], [-7.565, 6.577, 9.795], [-16.434, 6.577, 9.795], [-0.691, 3.065, 10.176], [-9.56, 3.075, 10.175], [-5.12, 0.432, 10.186], [-13.99, 0.421, 10.159], [-2.812, 1.473, 10.286], [-11.668, 1.469, 10.286], [-7.266, 2.022, 10.321], [-16.1, 2.028, 10.272], [-0.624, 0.783, 10.268], [-9.463, 0.77, 10.342], [-5.082, 2.727, 10.251], [-13.9, 2.718, 10.328], [-6.316, 6.276, 11.763], [-15.176, 6.158, 11.723], [-1.875, 4.268, 11.757], [-10.747, 4.27, 11.762], [-4.098, 5.574, 11.762], [-12.914, 5.472, 11.602], [-8.517, 5.029, 11.679], [-17.386, 4.891, 11.687], [-6.235, 3.987, 11.831], [-15.056, 3.91, 11.948], [-1.805, 6.541, 11.811], [-10.596, 6.527, 11.936], [-3.826, 3.142, 12.058], [-12.684, 3.087, 12.239], [-8.238, 0.444, 12.288], [-17.12, 0.309, 12.094], [-1.532, 2.022, 12.378], [-10.396, 2.034, 12.346], [-5.925, 1.53, 12.382], [-14.83, 1.408, 12.323], [-3.716, 0.854, 12.314], [-12.553, 0.771, 12.264], [-8.18, 2.773, 12.303], [-16.993, 2.601, 12.279], [-0.63, 6.014, 13.8], [-9.392, 6.274, 14.176], [-5.014, 4.44, 13.829], [-13.995, 4.255, 14.142], [-7.185, 5.636, 13.774], [-16.1, 5.522, 13.802], [-2.717, 4.649, 13.876], [-11.769, 4.947, 13.746], [-0.316, 3.78, 13.856], [-9.423, 4.036, 13.813], [-4.878, 6.713, 13.948], [-13.76, 6.458, 13.635], [-6.919, 3.182, 14.114], [-15.785, 2.873, 14.179], [-2.485, 0.269, 14.093], [-11.325, 0.44, 14.139], [-4.246, 2.28, 14.212], [-13.405, 1.92, 14.27], [0.005, 1.164, 14.218], [-8.979, 1.645, 14.295], [-1.9, 2.402, 14.654], [-11.284, 2.752, 14.466], [-6.74, 0.935, 14.461], [-15.412, 0.652, 14.558], [-6.381, 6.543, 16.274], [-5.458, 11.022, 16.166], [-4.555, 8.396, 16.447], [-9.15, 7.303, 16.404], [-8.227, 4.756, 16.07], [-7.321, 9.171, 16.41], [-11.974, 8.145, 16.427], [-10.996, 5.542, 16.103], [-10.03, 9.936, 16.376], [-13.832, 6.327, 16.147], [-12.883, 10.727, 16.171], [-16.722, 6.974, 16.33], [-15.683, 4.467, 16.211], [-14.807, 8.887, 16.465], [-19.477, 7.776, 16.442], [-18.615, 5.189, 16.04], [-17.603, 9.664, 16.288], [-21.35, 5.931, 16.131], [-20.546, 10.407, 16.418], [-6.094, 8.243, 18.658], [-5.114, 5.675, 18.554], [-4.253, 10.112, 18.645], [-8.874, 8.994, 18.663], [-7.918, 6.389, 18.612], [-7.014, 10.865, 18.553], [-11.686, 9.77, 18.622], [-10.745, 7.152, 18.62], [-9.806, 4.607, 18.542], [-13.546, 7.897, 18.637], [-12.604, 5.337, 18.504], [-16.379, 8.66, 18.626], [-15.399, 6.066, 18.56], [-14.478, 10.513, 18.61], [-19.146, 9.404, 18.632], [-18.209, 6.788, 18.628], [-17.289, 11.256, 18.524], [-21.011, 7.525, 18.651], [-20.086, 4.987, 18.561], [-5.772, 9.881, 20.861], [-4.839, 7.303, 20.861], [-3.905, 4.725, 20.861], [-8.573, 10.617, 20.861], [-7.639, 8.04, 20.861], [-6.706, 5.462, 20.861], [-11.373, 11.354, 20.861], [-10.44, 8.776, 20.861], [-9.506, 6.198, 20.861], [-13.24, 9.512, 20.861], [-12.307, 6.935, 20.861], [-16.041, 10.249, 20.861], [-15.108, 7.671, 20.861], [-14.174, 5.094, 20.861], [-18.842, 10.986, 20.861], [-17.908, 8.408, 20.861], [-16.974, 5.83, 20.861], [-20.709, 9.144, 20.861], [-19.775, 6.567, 20.861], [-6.394, 6.935, 23.108], [-5.461, 11.354, 23.108], [-4.527, 8.776, 23.108], [-9.195, 7.671, 23.108], [-8.262, 5.094, 23.108], [-7.328, 9.512, 23.108], [-11.996, 8.408, 23.108], [-11.062, 5.83, 23.108], [-10.129, 10.249, 23.108], [-13.863, 6.567, 23.108], [-12.929, 10.986, 23.108], [-16.663, 7.303, 23.108], [-15.73, 4.725, 23.108], [-14.796, 9.144, 23.108], [-19.464, 8.04, 23.108], [-18.53, 5.462, 23.108], [-17.597, 9.881, 23.108], [-21.331, 6.198, 23.108], [-20.397, 10.617, 23.108]]}, "structure_relaxed_by_DFT": {"cell_angstrom": [[0.0, 6.997, 0.0], [-17.737, 0.0, 0.0], [0.0, 0.0, 28.608]], "elements": ["Si", "Si", "Si", "Si", "Ni", "Ni", "Ni", "Ni", "Ni", "Ni", "Ni", "Ni", "Ni", "Ni", "Ni", "Ni", "Ni", "Ni", "Ni", "Ni", "Si", "Si", "Si", "Si", "Si", "Si", "Si", "Si", "Ni", "Ni", "Ni", "Ni", "Ni", "Ni", "Ni", "Ni", "Ni", "Ni", "Ni", "Ni", "Ni", "Ni", "Ni", "Ni", "Si", "Si", "Si", "Si", "Si", "Si", "Si", "Si", "Ni", "Ni", "Ni", "Ni", "Ni", "Ni", "Ni", "Ni", "Ni", "Ni", "Ni", "Ni", "Ni", "Ni", "Ni", "Ni", "Si", "Si", "Si", "Si", "Si", "Si", "Si", "Si", "Ni", "Ni", "Ni", "Ni", "Ni", "Ni", "Ni", "Ni", "Ni", "Ni", "Ni", "Ni", "Ni", "Ni", "Ni", "Ni", "Si", "Si", "Si", "Si", "Si", "Si", "Si", "Si", "Ni", "Ni", "Ni", "Ni", "Ni", "Ni", "Ni", "Ni", "Ni", "Ni", "Ni", "Ni", "Ni", "Ni", "Ni", "Ni", "Si", "Si", "Si", "Si", "Pd", "Pd", "Pd", "Pd", "Pd", "Pd", "Pd", "Pd", "Pd", "Pd", "Pd", "Pd", "Pd", "Pd", "Pd", "Pd", "Pd", "Pd", "Pd", "Pd", "Pd", "Pd", "Pd", "Pd", "Pd", "Pd", "Pd", "Pd", "Pd", "Pd", "Pd", "Pd", "Pd", "Pd", "Pd", "Pd", "Pd", "Pd", "Pd", "Pd", "Pd", "Pd", "Pd", "Pd", "Pd", "Pd", "Pd", "Pd", "Pd", "Pd", "Pd", "Pd", "Pd", "Pd", "Pd", "Pd", "Pd", "Pd", "Pd", "Pd", "Pd", "Pd", "Pd", "Pd", "Pd", "Pd", "Pd", "Pd", "Pd", "Pd", "Pd", "Pd", "Pd", "Pd", "Pd", "Pd"], "positions_angstrom": [[-1.596, 4.337, 5.5], [-10.465, 4.337, 5.5], [-6.028, 6.163, 5.505], [-14.896, 6.163, 5.505], [-3.772, 5.594, 5.677], [-12.64, 5.594, 5.677], [-8.207, 4.902, 5.678], [-17.076, 4.902, 5.678], [-5.788, 3.937, 5.796], [-14.657, 3.937, 5.796], [-1.353, 6.564, 5.795], [-10.222, 6.564, 5.795], [-3.391, 3.1, 6.119], [-12.26, 3.1, 6.119], [-7.825, 0.4, 6.119], [-16.694, 0.4, 6.119], [-5.504, 1.392, 6.186], [-14.372, 1.392, 6.186], [-1.068, 2.112, 6.185], [-9.936, 2.112, 6.185], [-3.207, 0.841, 6.126], [-12.076, 0.841, 6.126], [-7.64, 2.659, 6.125], [-16.509, 2.659, 6.125], [-4.586, 4.32, 7.607], [-13.454, 4.32, 7.607], [-0.152, 6.175, 7.606], [-9.021, 6.175, 7.606], [-2.364, 4.958, 7.647], [-11.232, 4.958, 7.647], [-6.799, 5.538, 7.648], [-15.668, 5.538, 7.648], [-0.03, 3.887, 7.784], [-8.898, 3.887, 7.784], [-4.464, 6.609, 7.783], [-13.333, 6.609, 7.783], [-6.468, 3.054, 8.124], [-15.336, 3.054, 8.124], [-2.033, 0.445, 8.124], [-10.902, 0.445, 8.124], [-8.604, 1.446, 8.273], [-17.473, 1.446, 8.273], [-4.169, 2.053, 8.274], [-13.038, 2.053, 8.274], [-6.369, 0.784, 8.234], [-15.237, 0.784, 8.234], [-1.935, 2.716, 8.233], [-10.803, 2.716, 8.233], [-7.666, 4.295, 9.642], [-16.535, 4.295, 9.642], [-3.232, 6.2, 9.642], [-12.101, 6.2, 9.642], [-5.446, 4.945, 9.647], [-14.315, 4.945, 9.647], [-1.012, 5.55, 9.647], [-9.88, 5.55, 9.647], [-3.131, 3.918, 9.795], [-12.0, 3.918, 9.795], [-7.565, 6.577, 9.795], [-16.434, 6.577, 9.795], [-0.687, 3.064, 10.16], [-9.554, 3.07, 10.157], [-5.117, 0.434, 10.166], [-13.985, 0.422, 10.148], [-2.796, 1.45, 10.282], [-11.653, 1.443, 10.28], [-7.249, 2.045, 10.309], [-16.082, 2.052, 10.272], [-0.586, 0.796, 10.291], [-9.432, 0.78, 10.364], [-5.051, 2.716, 10.266], [-13.867, 2.706, 10.347], [-6.315, 6.243, 11.713], [-15.163, 6.142, 11.698], [-1.879, 4.284, 11.723], [-10.743, 4.274, 11.726], [-4.077, 5.592, 11.747], [-12.886, 5.495, 11.602], [-8.496, 4.977, 11.672], [-17.37, 4.861, 11.691], [-6.21, 3.966, 11.816], [-15.031, 3.901, 11.937], [-1.778, 6.554, 11.793], [-10.562, 6.518, 11.931], [-3.808, 3.136, 12.06], [-12.664, 3.09, 12.237], [-8.214, 0.416, 12.273], [-17.089, 0.297, 12.103], [-1.491, 2.05, 12.352], [-10.368, 2.049, 12.328], [-5.893, 1.484, 12.352], [-14.798, 1.383, 12.314], [-3.662, 0.862, 12.331], [-12.5, 0.785, 12.282], [-8.132, 2.733, 12.31], [-16.939, 2.579, 12.306], [-0.585, 6.006, 13.738], [-9.358, 6.242, 14.143], [-4.98, 4.426, 13.779], [-13.957, 4.245, 14.082], [-7.141, 5.631, 13.739], [-16.053, 5.505, 13.772], [-2.68, 4.636, 13.854], [-11.72, 4.926, 13.721], [-0.286, 3.766, 13.855], [-9.398, 3.994, 13.795], [-4.849, 6.702, 13.93], [-13.72, 6.457, 13.623], [-6.892, 3.188, 14.099], [-15.748, 2.869, 14.189], [-2.452, 0.233, 14.093], [-11.282, 0.416, 14.136], [-4.262, 2.256, 14.202], [-13.374, 1.906, 14.258], [0.022, 1.175, 14.214], [-8.94, 1.618, 14.27], [-1.918, 2.391, 14.602], [-11.255, 2.721, 14.451], [-6.698, 0.937, 14.438], [-15.397, 0.632, 14.526], [-6.348, 6.541, 16.235], [-5.424, 11.008, 16.107], [-4.528, 8.392, 16.422], [-9.135, 7.297, 16.354], [-8.193, 4.759, 16.019], [-7.294, 9.16, 16.374], [-11.954, 8.142, 16.401], [-10.98, 5.534, 16.078], [-9.993, 9.934, 16.334], [-13.816, 6.316, 16.126], [-12.873, 10.715, 16.124], [-16.71, 6.983, 16.303], [-15.666, 4.463, 16.187], [-14.792, 8.869, 16.428], [-19.453, 7.794, 16.407], [-18.596, 5.205, 15.978], [-17.59, 9.68, 16.261], [-21.321, 5.931, 16.114], [-20.52, 10.414, 16.377], [-6.093, 8.247, 18.6], [-5.106, 5.678, 18.496], [-4.25, 10.114, 18.581], [-8.873, 8.992, 18.602], [-7.909, 6.393, 18.546], [-7.009, 10.866, 18.487], [-11.676, 9.782, 18.56], [-10.738, 7.152, 18.561], [-9.79, 4.61, 18.488], [-13.535, 7.903, 18.584], [-12.596, 5.338, 18.441], [-16.377, 8.671, 18.569], [-15.395, 6.079, 18.514], [-14.473, 10.522, 18.542], [-19.144, 9.416, 18.58], [-18.204, 6.794, 18.565], [-17.283, 11.267, 18.463], [-20.996, 7.525, 18.595], [-20.075, 4.987, 18.511], [-5.786, 9.895, 20.79], [-4.852, 7.317, 20.79], [-3.919, 4.739, 20.79], [-8.587, 10.631, 20.79], [-7.653, 8.054, 20.79], [-6.72, 5.476, 20.79], [-11.387, 11.368, 20.79], [-10.454, 8.79, 20.79], [-9.52, 6.212, 20.79], [-13.254, 9.526, 20.79], [-12.321, 6.949, 20.79], [-16.055, 10.263, 20.79], [-15.121, 7.685, 20.79], [-14.188, 5.108, 20.79], [-18.856, 11.0, 20.79], [-17.922, 8.422, 20.79], [-16.988, 5.844, 20.79], [-20.722, 9.158, 20.79], [-19.789, 6.581, 20.79], [-6.408, 6.949, 23.037], [-5.475, 11.368, 23.037], [-4.541, 8.79, 23.037], [-9.209, 7.685, 23.037], [-8.275, 5.108, 23.037], [-7.342, 9.526, 23.037], [-12.01, 8.422, 23.037], [-11.076, 5.844, 23.037], [-10.142, 10.263, 23.037], [-13.877, 6.581, 23.037], [-12.943, 11.0, 23.037], [-16.677, 7.317, 23.037], [-15.744, 4.739, 23.037], [-14.81, 9.158, 23.037], [-19.478, 8.054, 23.037], [-18.544, 5.476, 23.037], [-17.611, 9.895, 23.037], [-21.345, 6.212, 23.037], [-20.411, 10.631, 23.037]]}, "work_of_adhesion_is_capped": "The calculated work to part is larger than the metal's own work of cohesion, so the work of adhesion is the latter. The work to part is the interface's, and a margin of under about 0.1 J/m² doesn't settle which would break first.", "notes_on_the_results": {"warnings": ["By PET-MAD's energies of known phases, these two would react, by 0.10 eV an atom. This is their contact before any new phase has grown."]}, "run_times": ["search of a film's placings with PET-MAD (196 atoms): 212 s on 16 vCPUs (AMD EPYC).", "r²SCAN+rVV10 relaxation of a slab (196 atoms): 341 s on 60 vCPUs (AMD EPYC).", "r²SCAN+rVV10 relaxation of a slab, 4 runs (76 to 120 atoms): 55 to 1,721 s each on 16 vCPUs (Intel Xeon)."]}